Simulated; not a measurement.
{"formula": "Zn2Ti3O8", "space_group": "P4_332", "property": "core-level shift in X-ray photoemission", "of": {"line": "O 1s", "reference": "IrO₂, in space group 136"}, "method": {"name": "r²SCAN without spin–orbit coupling, with a core electron taken out of one atom in a supercell of 52 atoms, and the valence electrons relaxed (ΔSCF). Our own script subtracts the reference crystal's result", "program": "VASP 6.6.1, with our DFT code and pydefect 0.10.1 for a charged supercell's images", "known_error": "In our tests on 16 lines of oxides with a gap, 11 shifts were 0.4 to 1.5 eV above the measured ones, by 1.1 on average, and the others, which were Ti's and those of the narrow-gap Bi₂O₂Se, were up to 0.8 below them."}, "notes": ["The hole leaves the supercell charged. The screening part includes a correction of +0.49 eV for its periodic images, with the electrons' permittivity of 4.9 that our DFT code gives in r²SCAN.", "Counted from the valence band's top, as the known error's measurements of such crystals are too, a shift tells as much of that top as of the atom's charge. Counted from the Fermi level, as most spectra are, the line would lie higher by up to that top's real distance from the conduction band. The top is r²SCAN's, whose error differs between kinds of state, so a small shift between two crystals with unlike tops may be the functional's.", "The sites of O are numbered as the structure lists them, and a value without a site is the mean over its atoms.", "A positive shift is a higher binding energy than the reference's. The initial-state part is from the level's depth in the ground state, and the screening part is positive where the hole is screened less well than in the reference. Satellites, vibrations and surfaces are left out.", "The level's depth is from the crystal's own cell, and the screening part from two runs of the supercell with the same settings, with the hole and without. There the hole's atom is a species of its own, and the others may have softer PAW files.", "The reference was calculated at its measured structure.", "The remaining notes are on the crystal's structure and ground state.", "In a wide-gap oxide of Ti, V, Nb, Ta, Mo or W, the gap in r²SCAN is typically 0 to 15% below the measured edge of absorption, by our tests."], "caution": "The crystal's structure or ground state is in some doubt; see the notes after the results.", "structure": {"cell": {"a": 8.376}, "sites": [["Zn", "8c", 0.2566, 0.2566, 0.2566], ["Ti", "12d", 0.125, 0.3628, 0.8872], ["O", "8c", 0.3917, 0.3917, 0.3917], ["O", "24e", 0.1071, 0.1397, 0.3912]], "relaxed_in": "r²SCAN", "starting_structure": "a calculated one from the Open Quantum Materials Database"}, "values": {"binding_energy_from_the_valence_band_top_eV": 527.86, "binding_energy_shift_eV": -2.14, "initial_state_part_eV": -3.4, "screening_part_eV": 1.26, "binding_energy_from_the_valence_band_top_by_site_eV": {"O1": 527.89, "O2": 527.85}, "binding_energy_shift_by_site_eV": {"O1": -2.11, "O2": -2.15}, "initial_state_part_by_site_eV": {"O1": -3.42, "O2": -3.39}, "screening_part_by_site_eV": {"O1": 1.3, "O2": 1.24}, "counted_from": "the valence band's top", "reference_counted_from": "the Fermi level"}, "ground_state": {"method": "r²SCAN", "program": "our DFT code", "energy_above_hull_meV_per_atom": 0, "magnetic_order": "none"}, "notes_on_the_results": {"notes": ["The remaining notes are on the crystal's structure and ground state.", "Learned potentials relaxed some other structures of this formula and put them higher, and DFT didn't calculate them, so one may still be lower."]}, "run_times": {"this_property": ["Our DFT code, r²SCAN DFPT permittivity and Born charges with their ground state (52 atoms, 3×3×3 k-mesh, 4×4×4 k-mesh for the field's response in a reduced basis): 2.4 min on 16 vCPUs (AMD EPYC).", "pydefect, image-charge correction: 1 s on 4 vCPUs (Intel Xeon).", "Its runs, timed or not, include those on its reference."]}}